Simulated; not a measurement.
{"title": "Diffusion of Li through IrAl, by Al vacancies", "series": ["Guests in IrAl, on the Al site", "Li in intermetallic compounds, on a host atom's site"], "method": "Plane-wave PAW DFT in our DFT code, in a neutral periodic cell of the ideal crystal, of fixed size, at 0 K, with no zero-point energy or spin–orbit coupling. The learned potential PET-OMat-S 1.0 proposed starting structures, and gives none of the values. r²SCAN relaxed them with quicker settings: a 2×2×2 k-mesh, a smearing of 0.2 eV, coarser grids, larger cores for a host's late metals, and plane waves that fade out around 390 eV. r²SCAN's energies are single points at those structures, on a 5×5×5 mesh (interpolated from a coarser one) with that cutoff at 570 eV and a search for lower electronic and magnetic states, and are extrapolated from a smearing of 0.1 eV to none. PBEsol, RPBE and optB86b-vdW gave single points on the coarse mesh, with spin only where r²SCAN has moments and with those structures stretched to each one's own lattice, and take r²SCAN's correction for the mesh.", "search": "The potential found 9 forms and tried 110 paths between them. r²SCAN then made 10 relaxations, screened the saddles that could matter by single points, and made 2 climbing-image elastic bands, from bent starts. No saddle's vibrations were calculated. The search allows one vacancy, within 5.4 Å of the guest, and at most one host atom on a wrong site, so it leaves out clusters of vacancies. This is diffusion through the perfect lattice, while in a real film grain boundaries are often much faster.", "definitions": "The migration barrier is the highest saddle of the lowest path found on which the guest can travel without end, over the defect's lowest form. The pair has to travel as a whole, so the vacancy must also get round the guest, or leave it and come back. A binding energy is positive where the two attract. The activation energies are the highest saddle over the lone guest on its site, with and without the cost of making the vacancy, and hold at low temperature while few guests are paired. But where a vacancy costs less than the binding energy, most guests on these sites are paired in equilibrium, so the one with equilibrium vacancies counts from the pair, and equals the migration barrier. Clusters aren't allowed for. A guest that prefers another sort of site has to pay that difference too. A removed host atom joins its own pure element (face-centred cubic Ir; face-centred cubic Al), so energies for different sites aren't for one equilibrium. A relaxation volume is by how much the defect would swell a free crystal, and directions are on the conventional cell's three axes.", "known_errors": "Against measurements, the main method's activation energies with equilibrium vacancies, taken at a pure element's chemical potential or midway between the two and not at these records' narrower limits, were 51% off on average (2.25 eV, and at worst 101% too high, for Mo in MoSi₂) for 10 cases in TiC, ZrC, NbC, NiAl, MoSi₂, TiSi₂, CoSi₂ and TiN, and 9 were too high. That misses our mark for the values. The other functionals erred alike. The cell's size and the search's limits explain a part. The rest, which wasn't tested, is probably that real samples are off stoichiometry, and diffuse by clusters of defects or along boundaries. So diffusion in a real film may be many decades faster. The barrier wasn't checked apart from the other terms. In tests, a final mesh 1.6 times as dense moved 9 barriers by 0.01 eV on average (0.4% of their size, and 0.03 eV at most), and 21 vacancies' formation energies by 0.03 eV on average (1.4% of their size, and 0.13 eV at most). Cells of twice the size moved 14 barriers by 0.09 eV on average (3.0% of their size, and 0.39 eV at most), and 12 vacancies' formation energies by 0.07 eV on average (2.3% of their size, and 0.29 eV at most). VASP in our DFT code's place moved 7 barriers by 0.01 eV on average (0.3% of their size, and 0.02 eV at most), and 4 vacancies' formation energies by 0.01 eV on average (0.3% of their size, and 0.02 eV at most). The search can miss a lower path or form. Of 53 routes that a test searched again, twice as hard and with other potentials, 4 ended with a saddle or a resting form over 0.1 eV lower, and 2 with one that much higher, by up to 23% of the barrier. Binding energies are less sure in proportion. The denser mesh moved 7 of them by 0.03 eV on average (9% of their size, and 0.06 eV at most), and the larger cells moved 10 by 0.04 eV (10%, and 0.14 eV at most).", "doubts": ["Some of these results are doubtful; see the notes after them."], "host": {"name": "IrAl", "structure": "CsCl type", "space_group": "Pm-3m (221)", "r²SCAN lattice constants, Å": [2.994, 2.994, 2.994], "r²SCAN bulk modulus, GPa": 250, "supercell": "108 sites, at least 12.7 Å from their images", "formation energy, eV per atom": {"r²SCAN": -1.04, "PBEsol": -0.93, "RPBE": -0.92, "optB86b-vdW": -0.93}, "r²SCAN mean Bader charges, e": {"Ir": -2.33, "Al": 2.33}}, "values": {"migration barrier, eV": {"r²SCAN": 2.62, "PBEsol": 2.57, "RPBE": 2.34, "optB86b-vdW": 2.39}, "vacancy's formation energy, eV": {"against pure Al": {"r²SCAN": 1.37, "PBEsol": 1.52, "RPBE": 1.24, "optB86b-vdW": 1.32}}, "binding energy of the lowest pair, eV": {"r²SCAN": -0.35, "PBEsol": -0.3, "RPBE": -0.28, "optB86b-vdW": -0.28}, "activation energy at a fixed concentration of vacancies, eV": {"r²SCAN": 2.97, "PBEsol": 2.87, "RPBE": 2.62, "optB86b-vdW": 2.68}, "r²SCAN binding energy of a pair 5.19 Å apart, partly with the quicker settings, eV": -0.35, "the path's highest hop that moves the guest": {"in which": "the guest moves 2.94 Å", "its top over the lowest pair, eV": {"r²SCAN": 2.17, "PBEsol": 2.17, "RPBE": 2.0, "optB86b-vdW": 2.09}}, "directions": "That barrier is for travel in all three dimensions.", "agreement": "r²SCAN, PBEsol, RPBE and optB86b-vdW put the migration barrier from 2.34 to 2.62 eV, a spread of 11% of r²SCAN's value."}, "rates": {"about": "Each is log₁₀ of a rate in s⁻¹, as ν exp(−E/kT) with that functional's energy. ν is 7.6 THz, the frequency in a sine-shaped well of the limiting hop's r²SCAN height, length and mass. That leaves out the entropy and the number of equivalent hops, which can add two or more decades, and an error of 0.1 eV is 0.75 decades at 400 °C.", "one pair's passages over the highest saddle": {"100 °C": {"r²SCAN": -22.5, "PBEsol": -21.9, "RPBE": -18.7, "optB86b-vdW": -19.4}, "400 °C": {"r²SCAN": -6.7, "PBEsol": -6.4, "RPBE": -4.6, "optB86b-vdW": -5.0}, "800 °C": {"r²SCAN": 0.6, "PBEsol": 0.8, "RPBE": 1.9, "optB86b-vdW": 1.6}}}, "the lowest form, in r²SCAN": {"form": "The guest is on a site of Al, 0.01 Å from its centre. Empty site: Al (4.2 Å from the guest).", "guest's nearest atoms' distances, Å": {"Ir": [2.6, 2.6, 2.62, 2.62, 2.62, 2.62, 2.62, 2.62], "Al": [2.92, 2.93, 2.94, 2.95, 2.95, 2.95]}, "guest's Bader charge, e": 0.85, "guest's Bader volume, Å³": 2.7, "guest's moment, μB": 0.0, "relaxation volume, Å³": -10.5, "atoms around the guest (x y z from it, Å)": "Ir 1.50 1.51 1.50; Ir 1.50 -1.50 1.50; Ir -1.52 -1.50 1.51; Ir -1.52 1.50 1.51; Ir 1.51 -1.50 -1.52; Ir 1.51 1.50 -1.52; Ir -1.52 -1.51 -1.52; Ir -1.52 1.51 -1.52; Al 0.02 -2.92 0.01; Al 0.01 2.93 0.01; Al 0.06 0.00 2.94; Al 2.94 0.00 0.06; Al -2.95 0.00 -0.01; Al -0.01 0.00 -2.95"}, "the highest saddle, in r²SCAN": {"on a hop in which": "an atom of Al moves 2.86 Å", "that atom's nearest atoms' distances, Å": {"Ir": [2.29, 2.29, 2.32, 2.32]}, "guest's nearest atoms' distances, Å": {"Ir": [2.6, 2.6, 2.61, 2.62, 2.63, 2.63, 2.64, 2.64], "Al": [2.92, 2.95, 2.97, 2.98, 2.98, 3.31]}, "guest's Bader charge, e": 0.85, "guest's Bader volume, Å³": 2.8, "guest's moment, μB": 0.0, "relaxation volume, Å³": -2.6, "atoms around the guest (x y z from it, Å)": "Ir 1.50 1.48 -1.52; Ir 1.50 1.48 1.52; Ir -1.50 1.35 -1.66; Ir -1.50 1.36 1.66; Ir 1.51 -1.54 1.50; Ir 1.51 -1.54 -1.50; Ir -1.51 -1.55 1.51; Ir -1.51 -1.55 -1.51; Al 2.92 0.00 0.00; Al -2.95 0.03 0.00; Al 0.00 -2.97 0.00; Al 0.04 -0.05 2.98; Al 0.04 -0.05 -2.98; Al -1.54 2.94 0.00"}, "path": {"about": "Energies here are r²SCAN's with the quicker settings, over form A, which is the lowest with the final ones. These hops can be repeated without end, and each round advances the guest by 1.73 Å along [1 -1 -1] on average.", "forms": {"A": {"energy, eV": 0.0, "form": "The guest is on a site of Al, 0.01 Å from its centre. Empty site: Al (4.2 Å from the guest)."}, "B": {"energy, eV": 0.34, "form": "The guest is on a site of Al, 0.03 Å from its centre. Empty site: Al (3.0 Å from the guest)."}}, "hops": [{"from": "A", "to": "B", "in which": "an atom of Al moves 2.86 Å", "top, eV": 2.61}, {"from": "B", "to": "B", "in which": "the guest moves 2.94 Å", "top, eV": 2.15}, {"from": "B", "to": "A", "in which": "an atom of Al moves 2.86 Å", "top, eV": 2.61}]}, "notes_on_the_results": {"doubts": ["In r²SCAN this ideal crystal would gain by forming vacancies at any chemical potentials, so a real one probably differs from it, and nothing is given for an equilibrium.", "In r²SCAN the guest and a vacancy on the Al sites still repel by 0.35 eV when 5.19 Å apart. If that comes from the cell's size, that site's solution, binding and activation energies are off by up to as much.", "A host atom's hop limits the path, and atoms can take wrong sites well under its top. Cycles with two host atoms on wrong sites weren't tried, so the barrier is an upper bound."]}, "run_times": ["r²SCAN relaxation of the perfect supercell, in our DFT code (108 atoms): 48 s on 16 vCPUs (AMD EPYC).", "r²SCAN single points at the full cutoff, on the fine mesh with a search for lower electronic states, and on the coarse mesh, in our DFT code, 6 runs (107 to 108 atoms): 36 to 45 s each on one H100.", "single points in PBEsol, RPBE, optB86b-vdW, in our DFT code, 4 runs (107 to 108 atoms): 11 to 20 s each on one H100.", "relaxations of a reference crystal or molecule in each functional, in our DFT code, 8 runs (1 to 2 atoms): 6 to 21 s each on 8 vCPUs (AMD EPYC).", "a search for forms and paths with the learned potential PET-OMat-S 1.0, which only proposes structures (107 atoms): 866 s on 8 vCPUs (Intel Xeon).", "a stretch of the search for the lowest path, which is many r²SCAN relaxations and elastic bands, in our DFT code (107 atoms): 46 s on one H100.", "a search for single sites' forms with the learned potential PET-OMat-S 1.0, which only proposes structures, 2 runs (107 to 108 atoms): 47 to 178 s each on 4 vCPUs (AMD EPYC, Intel Xeon).", "r²SCAN relaxations of one site, in our DFT code, 2 runs (107 to 108 atoms): 54 to 69 s each on 8 vCPUs (AMD EPYC, AMD EPYC 9755)."]}